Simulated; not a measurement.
{"formula": "NaH5P2O6", "space_group": "Cc", "property": "effective masses", "method": {"name": "r²SCAN without spin–orbit coupling or phonons, as the bare bands' conductivity masses, averaged over each edge's carriers at 300 K", "program": "The DFT code and BoltzTraP2 26.3.1", "known_error": "We have no test on bands as narrow as its holes', whose masses depend strongly on the functional, and whose real carriers often hop as small polarons, while in our tests the electrons' masses of 12 semiconductors were 8% off HSE06's."}, "notes": ["A carrier's mass is the harmonic mean over directions.", "The distance to the next band is the least at one k-point, among the states within 0.1 eV of the edge.", "A density-of-states mass gives the effective density of states at 300 K, and can lie under the conductivity mass where a band isn't parabolic.", "The remaining notes are on the crystal's structure and ground state.", "The gap in r²SCAN is typically 20 to 30% too narrow, by our tests."], "structure": {"cell": {"a": 10.233, "b": 5.887, "c": 9.473, "beta": 90.87}, "sites": [["Na", "4a", 0, 0.0253, 0], ["H", "4a", 0.0168, 0.33, 0.7182], ["H", "4a", 0.1657, 0.5068, 0.9435], ["H", "4a", 0.1743, 0.1444, 0.2662], ["H", "4a", 0.3325, 0.0121, 0.0474], ["H", "4a", 0.3427, 0.3218, 0.7622], ["P", "4a", 0.1728, 0.503, 0.0905], ["P", "4a", 0.3373, -0.0054, 0.401], ["O", "4a", 0.0687, 0.3092, 0.6288], ["O", "4a", 0.1309, 0.2715, 0.1417], ["O", "4a", 0.1928, 0.0428, 0.3543], ["O", "4a", 0.3091, 0.4213, 0.6335], ["O", "4a", 0.3735, 0.2534, 0.8613], ["O", "4a", 0.4321, 0.1703, 0.352]], "relaxed_in": "r²SCAN", "starting_structure": "a calculated one from the Materials Project"}, "values": {"electron_mass_mₑ": 1.2, "electron_masses_by_direction_mₑ": {"at 2° from a": 0.87, "along b": 0.88, "at 2° from the normal to the ab plane": 4.5}, "electron_density_of_states_mass_mₑ": 1.7, "effective_density_of_conduction_states_at_300_K_per_cm3": 5.4e+19, "conduction_bottom_at": "Γ", "distance_to_the_next_conduction_band_eV": 0.02, "hole_mass_mₑ": 4.2, "hole_masses_by_direction_mₑ": {"at 7° from the normal to the ab plane": 3.2, "at 7° from a": 4.9, "along b": 4.9}, "hole_density_of_states_mass_mₑ": 3.5, "effective_density_of_valence_states_at_300_K_per_cm3": 1.7e+20, "valence_top_at": "Γ", "distance_to_the_next_valence_band_eV": 0.04}, "ground_state": {"method": "r²SCAN", "program": "dft", "energy_above_hull_meV_per_atom": 7, "magnetic_order": "none"}, "run_times": {"this_property": ["r²SCAN single point with band energies, 5 runs (28 atoms, 36 k-points): from 14 s (bands at 53 k-points) to 71 s (bands at 320 k-points) on 16 vCPUs, summing to 2.8 min.", "r²SCAN single point with band energies (28 atoms, 36 k-points, bands at 5 k-points): 15 s on 4 vCPUs (Intel Xeon).", "BoltzTraP2, band interpolation and Boltzmann transport (28 atoms, 6 bands, 403 irreducible k-points): 16 s on 4 vCPUs (AMD EPYC).", "Together these used 47 vCPU-minutes."]}}